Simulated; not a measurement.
{"formula": "Sr3Pd2Au9", "space_group": "Immm", "property": "relaxed structure and formation energy", "method": {"name": "r²SCAN", "program": "dft", "known_error": "On alloys and other crystals with few anions or none in our tests, it missed measured formation enthalpies by 0.05 eV per atom and volumes by 1.5% on average. Its competing phases and elements may have used any of our builds. Put on one zero, their energies agreed within 0.13 meV per atom in nine of ten, but about one magnetic run in fifty ended in another state."}, "notes": ["A learned potential took the relaxation's first steps, and DFT finished it. No distortion of lower symmetry was looked for, except any that an order of spins or orbitals brings, so the crystal may be unstable against one.", "The values with spin–orbit coupling rest on a further run, with no atom moved. All the others leave it out.", "The hull is built from a list of measured and predicted phases of these elements, in the same method. Most of those were relaxed by a learned potential and then loosely by DFT, which in a few left the potential's cell as it was.", "In our tests the cohesive energies of 22 transition metals missed by 0.4 eV per atom on average, and a compound carries its elements' errors in proportion.", "The states at the Fermi level are averaged over about 0.1 eV.", "A label such as Sr1 counts that element's sites, in the structure's order.", "The formation energy is relative to fcc Sr (ferromagnetic in r²SCAN, unlike the real metal; the moments lower that metal by about 8 meV per Sr atom), fcc Pd (ferromagnetic in r²SCAN, unlike the real metal; the moments lower that metal by about 10 meV per Pd atom) and fcc Au.", "Our list of phases has no other structure of this formula, so none was compared."], "values": {"formation_energy_eV_per_atom": -0.576, "energy_above_hull_meV_per_atom": 32, "cohesive_energy_eV_per_atom": 3.75, "band_gap_eV": 0.0, "states_at_fermi_level_per_eV_per_atom": 0.32, "unenhanced_sommerfeld_coefficient_mJ_per_K2_per_mol_of_atoms": 0.76, "density_g_per_cm3": 12.29, "volume_Å3_per_atom": 21.7, "magnetic_order": "none", "formation_energy_with_spin_orbit_eV_per_atom": -0.573, "band_gap_with_spin_orbit_eV": 0.0, "states_at_fermi_level_with_spin_orbit_per_eV_per_atom": 0.34, "dimensions_of_bonding": 3, "is_polar": false, "nearest_neighbours_Å": {"Au–Au": 2.73, "Pd–Au": 2.81, "Sr–Pd": 3.15, "Sr–Au": 3.24}, "neighbours": {"Sr1": "12 Au (4 at 3.24 and 8 at 3.43 Å)", "Sr2": "2 Pd at 3.15 Å and 14 Au at 3.25 to 3.73 Å", "Pd": "8 Au (4 at 2.81, 2 at 2.88 and 2 at 2.90 Å) and 2 Sr at 3.15 Å", "Au1": "4 Au at 2.76 Å, 4 Pd at 2.90 Å and 4 Sr at 3.43 Å", "Au2": "5 Au at 2.74 to 3.22 Å, 2 Pd at 2.81 Å and 4 Sr (1 at 3.24, 2 at 3.33 and 1 at 3.73 Å)", "Au3": "4 Au (1 at 2.73, 2 at 2.74 and 1 at 2.98 Å), 1 Pd at 2.88 Å and 5 Sr (2 at 3.25, 2 at 3.43 and 1 at 3.71 Å)"}, "shortest_distances_of_other_pairs_Å": {"Pd–Pd": 3.62}, "lowest_mixture_of_other_formulas": [{"formula": "SrPdAu4", "space_group": "P-6m2", "share_of_atoms": 0.571, "formation_energy_eV_per_atom": -0.532, "structure_is_by_analogy": true}, {"formula": "SrAu2", "space_group": "Imma", "share_of_atoms": 0.286, "formation_energy_eV_per_atom": -0.793, "structure_is_from": "the Materials Project"}, {"formula": "SrPd2Au3", "space_group": "P6/mmm", "share_of_atoms": 0.143, "formation_energy_eV_per_atom": -0.543, "structure_is_by_analogy": true}], "energy_above_that_mixture_meV_per_atom": 32}, "structure": {"cell": {"a": 4.528, "b": 10.098, "c": 13.288}, "sites": [["Sr", "2a", 0, 0, 0], ["Sr", "4i", 0, 0, 0.3058], ["Pd", "4h", 0, 0.1792, 0.5], ["Au", "2d", 0.5, 0, 0.5], ["Au", "8l", 0, 0.2779, 0.1213], ["Au", "8l", 0, 0.3649, 0.3359]], "relaxed_in": "r²SCAN", "before_relaxation": {"source": "a calculated one from the Alexandria database", "space_group": "Immm", "cell": {"a": 4.576, "b": 10.186, "c": 13.439}, "sites": [["Sr", "2a", 0, 0, 0], ["Sr", "4i", 0, 0, 0.3062], ["Pd", "4h", 0, 0.1806, 0.5], ["Au", "2d", 0.5, 0, 0.5], ["Au", "8l", 0, 0.2782, 0.1213], ["Au", "8l", 0, 0.365, 0.3356]]}}, "notes_on_the_results": {"notes": ["The relaxed crystal is itself among the listed phases, one from Alexandria.", "No lower state came from starting with parallel or opposed spins."]}, "run_times": {"relaxation_and_ground_state": ["The learned potential PET-MAD, first guess at the structure, which DFT may not use (14 atoms): 13 s on 4 vCPUs (AMD EPYC).", "r²SCAN single point, 11 runs: from 19 s (14 atoms, 135 k-points, light settings) to 2.3 min (28 atoms, 72 k-points, spin-polarised, light settings) on 4 vCPUs, summing to 11 min.", "r²SCAN single point, 2 runs (28 atoms, 96 k-points, spin-polarised, light settings): 41 to 45 s each on 16 vCPUs.", "r²SCAN relaxation (14 atoms, 135 k-points, 5 steps): 50 s on 4 vCPUs (Intel Xeon 6975P-C).", "r²SCAN relaxation (14 atoms, 288 k-points, 4 steps): 4 s on one H100 GPU.", "r²SCAN single point with band energies (14 atoms, 135 k-points, bands at 148 k-points): 72 s on 4 vCPUs (Intel Xeon 6975P-C).", "r²SCAN single point with density of states (14 atoms, 81 k-points, 648-point k-mesh for the density of states): 48 s on 4 vCPUs (Intel Xeon 6975P-C).", "r²SCAN+SOC single point with density of states (14 atoms, 81 k-points, 648-point k-mesh for the density of states): 5 s on one H100 GPU.", "Together these used 77 vCPU-minutes and 8 s of an H100."]}}